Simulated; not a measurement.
{"formula": "SrMgOsO6", "space_group": "P312", "property": "orbital make-up of the electronic states", "method": {"name": "r²SCAN, with Löwdin's projections of the states", "program": "our DFT code", "known_error": "In our tests on 61 crystals, our DFT code and VASP agreed within 0.05 eV on a centre and 1 point on a share nine times in ten, but another choice of orbitals often changes a share by 10 to 60% of itself, and typically moves a centre by 0.1 eV, or by 0.3 for an early metal's d and 0.7 for a metal's p."}, "notes": ["Our DFT code projects the states on free atoms' orbitals, made orthogonal by Löwdin's method, and our own script averages over energy, so counts and shares are approximate.", "A shell's centre is the mean energy of the middle 80% of its filled states, over all its element's atoms, and its marks are the means around their 10% and 90% points. Its count includes its share of the bonds, so a formally empty shell has one too.", "What a shell has below the lowest energy that is counted, as in the 2s bands of N, O and F, is left out, so its count can be short.", "Energies are from the valence-band top, and states are counted down to −12 eV. A shell may have gaps between its marks, so its centre is a mean and needn't be a level. Weight in a distant band can pull a mark far out, and the centre too.", "The shares of the highest filled and the lowest empty state are means over any states that are degenerate with them. Those within 0.3 eV can differ, since a flatter band nearby can outweigh that state.", "The rest of the states lies in shells that aren't named, such as most elements' outer s, or in no orbital, as between the atoms. Most metals' empty p shells aren't projected on, so their neighbours' counts and shares take in part of that weight.", "The empty d shell of Sr is projected on for the shares, and not for the counts.", "The d shell of Sr is wide enough to take in part of the neighbours' states, so its weight in the filled states can be too high.", "These states are calculated without spin–orbit coupling, which would split Os 5d.", "The remaining notes are on the crystal's structure and ground state.", "The gap in r²SCAN is typically 20 to 30% too narrow, by our tests."], "values": {"filled_shells": {"Os 5d": {"electrons_per_atom": 4.6, "centre_eV": -5.42, "lower_mark_eV": -5.7, "upper_mark_eV": -4.7}, "O 2p": {"electrons_per_atom": 4.9, "centre_eV": -1.9, "lower_mark_eV": -5.4, "upper_mark_eV": -0.2}}, "shares_within_0.3_eV_of_the_valence_band_top_percent": {"O 2p": 98, "Sr 4d": 1, "the rest": 1}, "shares_within_0.3_eV_of_the_conduction_band_bottom_percent": {"Os 5d": 47, "O 2p": 42, "Sr 4d": 7, "the rest": 4}, "shares_of_the_highest_filled_state_percent": {"O 2p": 99, "the rest": 1}, "shares_of_the_lowest_empty_state_percent": {"Os 5d": 49, "O 2p": 36, "Sr 4d": 9, "the rest": 5}}, "structure": {"cell": {"a": 5.211, "c": 5.259}, "sites": [["Sr", "1a", 0, 0, 0], ["Mg", "1d", "1/3", "2/3", 0.5], ["Os", "1f", "2/3", "1/3", 0.5], ["O", "6l", 0.3931, 0.029, 0.7016]], "relaxed_in": "r²SCAN", "starting_structure": "a calculated one from the Alexandria database"}, "ground_state": {"method": "r²SCAN", "program": "our DFT code", "energy_above_hull_meV_per_atom": 23, "magnetic_order": "none"}, "run_times": {"this_property": ["Our DFT code, r²SCAN single point with density of states, 2 runs (9 atoms, 180 k-points, 1,584-point k-mesh for the density of states): 16 s each on 16 vCPUs (Intel Xeon).", "Of these, the runs added for the analysis of the shells (methods run: r²SCAN) used 4.3 vCPU-minutes.", "Of these, the runs added for the analysis of the band edges (methods run: r²SCAN) used 4.3 vCPU-minutes.", "A calculation may also rest on runs that weren't added for it."]}}